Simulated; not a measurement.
{"material": "amorphous B₀.₉Si₀.₁O₁.₅₅ on Ge₇Sn", "family": "amorphous insulators on silicon, germanium and other cubic channels", "design": {"channel": "Ge7Sn", "host": "B", "guest": "Si", "share": 0.1, "nitrogen": 0}, "what": "one periodic stack of amorphous B₀.₉Si₀.₁O₁.₅₅ and Ge₇Sn(001), with two interfaces", "formula": "Sn12B58Ge76O115Si6", "method": "A stack is periodic, with two abrupt interfaces on Ge₇Sn(001), and has no native oxide, interlayer, hydrogen or fixed charge. The insulator has just enough extra anions to take the electrons of the faces' cut bonds. The channel is an unstrained, ordered cell of eight atoms, and not a random alloy. The insulator was melted and quenched between the faces by the learned potential PET-MAD, with every mass set to 25 u, under restraints that keep the channel whole, its back bonds free of anions, the anions apart and the film unpolarised. Then r²SCAN relaxed it for up to about eight steps at one k-point, with the channel's inner planes held, and lined up the two sides by the potentials at their atoms. The insulator's edges are medians over 6 cells of the glass alone, which PET-MAD quenched and r²SCAN relaxed. They are from PBE0 with 1/ε∞ of exact exchange, in one snapshot of PET-MAD's zero-point and 300 K vibrations. The channel's edges are HSE06's at r²SCAN's lattice, with the valence edge raised as spin–orbit coupling raises r²SCAN's. The code is our DFT code, but for the channel's lattice and spin–orbit shift and the glass's ε∞, which are VASP's.", "check_against_measurements": {"summary": "This method failed its check, against internal photoemission from one group on 12 channels and photoemission from seven groups on silicon. Between channels, a change in the insulator's conduction edge over the channel's valence edge was 0.68 eV off (root mean square), where 0.5 was allowed and predicting no change gives 0.70. A change of insulator was 0.69 eV off for electrons, against 0.64, and 0.87 for holes, against 0.92. Without silica, both were about twice as far off as predicting no change. Against internal photoemission, the conduction edges of insulators other than silica lay 0.5 eV too low on silicon, on average, and 0.5 eV too high on germanium. Barriers for holes were 0.7 eV too high on average, and Al₂O₃'s and HfO₂'s on silicon 0.9 to 2.3 eV too high. Nine of the alloy channels weren't compared, SiGe among them. The channel's gap, which the barrier for electrons subtracts, is unchecked, as are the density, the permittivity and the bonds.", "properties": {}}, "caveats": ["The potential feels no long-range field, and it sets where the ions near the interface end up, and so the interface's dipole. Melting eight pairs again in r²SCAN moved their mean barriers by up to 0.7 eV, and the standard errors leave that out.", "A stack has a gap if r²SCAN gives it over 0.3 eV at its one k-point. The others are averaged in, and the mean is unsound if they are the majority.", "By our own rule, a cell is partly crystallised if its cations' strongest Bragg peak is over half a perfect crystal's. Glassy ones have 0.15 to 0.4 of it, and some lie between.", "The hybrid's gaps of these glasses can miss those of real films by about 2 eV either way. Silica's is 9.9 eV against a measured 8.9 (Afanas'ev and Stesmans, 2000)."], "caution": "Some of these results are doubtful; see the notes after them.", "this_stack": {"electron_barrier_ev": 5.153, "hole_barrier_ev": 5.48, "r2scan_gap_at_one_k_point_ev": 0.571}, "mean_of_all_stacks": {"electron_barrier_ev": 4.95, "hole_barrier_ev": 5.682, "percent_with_a_gap": 90.0}, "partly_crystallised": false, "strongest_bragg_peak_of_the_cations": 0.154, "mean_atom_of_the_channel_faces": {"bonds_to_insulator_anions": 2.0, "bonds_to_insulator_cations": 0.0, "bonds_along_the_face": 0.0, "share_with_under_four_bonds": 0.062}, "largest_force_left_ev_angstrom": 0.176, "quench_ps": 13.8, "structure_from_learned_potential": {"lattice_angstrom": [[11.592, 0.0, 0.0], [0.0, 11.592, 0.0], [0.0, 0.0, 35.426]], "sites_fractional": [["Ge", 0.9844, 0.9644, 0.4117], ["Ge", 0.2417, 0.2459, 0.4051], ["Ge", 0.0954, 0.505, 0.4218], ["Ge", 0.2295, 0.7408, 0.4169], ["Ge", 0.5258, 0.9956, 0.4057], ["Ge", 0.7569, 0.2762, 0.4096], ["Ge", 0.5964, 0.5497, 0.4143], ["Ge", 0.7756, 0.7663, 0.4109], ["Ge", 0.1284, 0.38, 0.3659], ["Sn", 0.3891, 0.1283, 0.3669], ["Ge", 0.1294, 0.8717, 0.37], ["Sn", 0.3913, 0.6143, 0.3806], ["Ge", 0.6271, 0.3894, 0.3675], ["Sn", 0.8755, 0.1215, 0.3718], ["Ge", 0.635, 0.862, 0.3658], ["Sn", 0.8961, 0.6028, 0.376], ["Ge", 0.0003, 0.2529, 0.328], ["Ge", 0.2489, 0.9973, 0.3284], ["Ge", 0.0017, 0.7501, 0.3292], ["Ge", 0.2567, 0.5051, 0.329], ["Ge", 0.5113, 0.2617, 0.3262], ["Ge", 0.748, 0.9972, 0.327], ["Ge", 0.4978, 0.7461, 0.3289], ["Ge", 0.7541, 0.503, 0.3267], ["Ge", 0.125, 0.125, 0.2877], ["Ge", 0.375, 0.375, 0.2877], ["Ge", 0.125, 0.625, 0.2877], ["Ge", 0.375, 0.875, 0.2877], ["Ge", 0.625, 0.125, 0.2877], ["Ge", 0.875, 0.375, 0.2877], ["Ge", 0.625, 0.625, 0.2877], ["Ge", 0.875, 0.875, 0.2877], ["Ge", 0.0041, 0.9959, 0.2481], ["Ge", 0.2459, 0.2541, 0.2481], ["Ge", 0.0041, 0.4959, 0.2481], ["Ge", 0.2459, 0.7541, 0.2481], ["Ge", 0.5041, 0.9959, 0.2481], ["Ge", 0.7459, 0.2541, 0.2481], ["Ge", 0.5041, 0.4959, 0.2481], ["Ge", 0.7459, 0.7541, 0.2481], ["Ge", 0.125, 0.375, 0.2059], ["Sn", 0.375, 0.125, 0.2059], ["Ge", 0.125, 0.875, 0.2059], ["Sn", 0.375, 0.625, 0.2059], ["Ge", 0.625, 0.375, 0.2059], ["Sn", 0.875, 0.125, 0.2059], ["Ge", 0.625, 0.875, 0.2059], ["Sn", 0.875, 0.625, 0.2059], ["Ge", 0.0041, 0.2541, 0.1636], ["Ge", 0.2459, 0.9959, 0.1636], ["Ge", 0.0041, 0.7541, 0.1636], ["Ge", 0.2459, 0.4959, 0.1636], ["Ge", 0.5041, 0.2541, 0.1636], ["Ge", 0.7459, 0.9959, 0.1636], ["Ge", 0.5041, 0.7541, 0.1636], ["Ge", 0.7459, 0.4959, 0.1636], ["Ge", 0.125, 0.125, 0.1241], ["Ge", 0.375, 0.375, 0.1241], ["Ge", 0.125, 0.625, 0.1241], ["Ge", 0.375, 0.875, 0.1241], ["Ge", 0.625, 0.125, 0.1241], ["Ge", 0.875, 0.375, 0.1241], ["Ge", 0.625, 0.625, 0.1241], ["Ge", 0.875, 0.875, 0.1241], ["Ge", 0.0052, 0.9994, 0.0836], ["Ge", 0.2472, 0.2476, 0.0842], ["Ge", 0.0123, 0.493, 0.0855], ["Ge", 0.252, 0.7494, 0.0821], ["Ge", 0.5072, 0.9917, 0.0818], ["Ge", 0.7461, 0.2495, 0.0844], ["Ge", 0.4997, 0.5048, 0.0845], ["Ge", 0.7508, 0.7509, 0.0864], ["Ge", 0.1299, 0.3734, 0.0428], ["Sn", 0.376, 0.1237, 0.0396], ["Ge", 0.1259, 0.8727, 0.0435], ["Sn", 0.3977, 0.641, 0.0348], ["Ge", 0.6203, 0.3766, 0.0474], ["Sn", 0.8808, 0.1324, 0.0395], ["Ge", 0.639, 0.8636, 0.0415], ["Sn", 0.8888, 0.6296, 0.0458], ["Ge", 0.9681, 0.3044, 0.9998], ["Ge", 0.2467, 0.984, 0.0002], ["Ge", 0.9839, 0.7798, 0.001], ["Ge", 0.2745, 0.4779, 0.0043], ["Ge", 0.4842, 0.2866, 0.0031], ["Ge", 0.7735, 0.9742, 0.001], ["Ge", 0.5875, 0.7114, 0.9899], ["Ge", 0.7552, 0.4905, 0.0114], ["O", 0.8054, 0.2921, 0.5363], ["O", 0.4938, 0.4942, 0.7365], ["O", 0.3336, 0.904, 0.9668], ["B", 0.0698, 0.2967, 0.9249], ["O", 0.3205, 0.6343, 0.5049], ["B", 0.7225, 0.9087, 0.8017], ["O", 0.4769, 0.3022, 0.7594], ["B", 0.3724, 0.6856, 0.7534], ["O", 0.3202, 0.1545, 0.8656], ["O", 0.8259, 0.1502, 0.6687], ["O", 0.8697, 0.9454, 0.5279], ["B", 0.9104, 0.2399, 0.5348], ["O", 0.1628, 0.2961, 0.534], ["B", 0.9024, 0.4195, 0.4586], ["O", 0.526, 0.8086, 0.4713], ["O", 0.5141, 0.5647, 0.5092], ["O", 0.384, 0.3595, 0.7034], ["B", 0.5905, 0.4836, 0.4951], ["O", 0.6222, 0.7712, 0.9449], ["O", 0.015, 0.9122, 0.5716], ["B", 0.4543, 0.3856, 0.7332], ["B", 0.1299, 0.2654, 0.707], ["B", 0.1471, 0.3457, 0.8835], ["B", 0.7625, 0.3778, 0.5136], ["O", 0.9084, 0.8584, 0.6434], ["O", 0.8269, 0.8357, 0.5825], ["O", 0.6349, 0.0266, 0.44], ["O", 0.0258, 0.2225, 0.6961], ["B", 0.9813, 0.1649, 0.599], ["B", 0.5546, 0.8577, 0.5957], ["O", 0.966, 0.2584, 0.6219], ["O", 0.6912, 0.8742, 0.5043], ["O", 0.2459, 0.784, 0.4651], ["Si", 0.1633, 0.8909, 0.667], ["B", 0.1283, 0.6346, 0.9524], ["O", 0.4567, 0.2687, 0.8323], ["B", 0.9502, 0.9769, 0.8924], ["B", 0.3522, 0.4486, 0.5984], ["B", 0.9202, 0.2587, 0.811], ["O", 0.6428, 0.3834, 0.8035], ["B", 0.0241, 0.895, 0.7867], ["O", 0.1361, 0.0447, 0.9725], ["B", 0.5658, 0.0575, 0.809], ["O", 0.0428, 0.9086, 0.69], ["O", 0.2873, 0.8199, 0.5295], ["B", 0.3479, 0.5414, 0.6581], ["O", 0.4641, 0.0631, 0.8291], ["B", 0.8307, 0.8057, 0.62], ["Si", 0.1976, 0.8436, 0.841], ["O", 0.9915, 0.0084, 0.7919], ["O", 0.7859, 0.8913, 0.8342], ["O", 0.4032, 0.1607, 0.6885], ["O", 0.1985, 0.3842, 0.8526], ["O", 0.8567, 0.403, 0.9859], ["O", 0.6141, 0.9528, 0.8051], ["O", 0.3024, 0.3027, 0.4469], ["O", 0.4625, 0.5695, 0.6537], ["O", 0.1248, 0.7831, 0.875], ["O", 0.1387, 0.1405, 0.4202], ["B", 0.5229, 0.5319, 0.6227], ["O", 0.2679, 0.218, 0.5866], ["B", 0.1003, 0.6753, 0.887], ["O", 0.1695, 0.562, 0.9794], ["B", 0.1806, 0.4663, 0.8255], ["O", 0.3325, 0.6169, 0.7822], ["O", 0.7015, 0.2192, 0.4525], ["O", 0.8421, 0.9313, 0.897], ["O", 0.7639, 0.8868, 0.7667], ["O", 0.3806, 0.383, 0.9821], ["O", 0.0967, 0.6572, 0.416], ["O", 0.4867, 0.9648, 0.6657], ["O", 0.3473, 0.0689, 0.6215], ["B", 0.759, 0.8954, 0.8721], ["B", 0.2563, 0.06, 0.8758], ["Si", 0.3704, 0.9252, 0.5422], ["B", 0.3035, 0.1065, 0.5885], ["O", 0.8686, 0.3717, 0.6765], ["O", 0.7592, 0.0655, 0.491], ["O", 0.7082, 0.7344, 0.4551], ["O", 0.8504, 0.6182, 0.8235], ["O", 0.6689, 0.5825, 0.9822], ["B", 0.1101, 0.1002, 0.4556], ["B", 0.773, 0.9584, 0.5072], ["B", 0.726, 0.5039, 0.737], ["O", 0.6146, 0.156, 0.7943], ["O", 0.4648, 0.8882, 0.5732], ["O", 0.4691, 0.4666, 0.5958], ["B", 0.5502, 0.5944, 0.7447], ["O", 0.1762, 0.3536, 0.9221], ["O", 0.4174, 0.9443, 0.4373], ["O", 0.8368, 0.3388, 0.817], ["O", 0.1459, 0.3246, 0.7399], ["O", 0.8499, 0.8584, 0.7078], ["B", 0.9332, 0.8734, 0.6811], ["B", 0.8593, 0.8585, 0.7464], ["O", 0.2955, 0.7423, 0.7308], ["O", 0.0098, 0.2584, 0.9544], ["O", 0.7927, 0.4374, 0.7605], ["O", 0.6002, 0.4667, 0.4569], ["O", 0.9063, 0.1554, 0.8288], ["B", 0.6961, 0.104, 0.4611], ["O", 0.1528, 0.1505, 0.4875], ["O", 0.1318, 0.4433, 0.7919], ["B", 0.6433, 0.807, 0.4771], ["B", 0.589, 0.848, 0.9175], ["B", 0.0618, 0.9615, 0.6026], ["B", 0.0926, 0.3465, 0.7732], ["Si", 0.927, 0.2487, 0.6658], ["O", 0.1594, 0.6224, 0.9156], ["O", 0.0501, 0.7215, 0.9602], ["Si", 0.5499, 0.2814, 0.7977], ["O", 0.4877, 0.6935, 0.7473], ["O", 0.2044, 0.7586, 0.6713], ["O", 0.249, 0.9659, 0.8533], ["B", 0.3999, 0.5497, 0.5013], ["O", 0.6526, 0.865, 0.8856], ["O", 0.6777, 0.293, 0.6727], ["O", 0.6364, 0.5632, 0.6197], ["O", 0.8734, 0.8726, 0.4282], ["B", 0.9656, 0.055, 0.826], ["O", 0.2369, 0.4989, 0.4422], ["B", 0.7118, 0.1809, 0.6652], ["B", 0.3373, 0.2565, 0.6929], ["O", 0.6316, 0.1036, 0.6547], ["O", 0.2934, 0.4778, 0.6306], ["O", 0.761, 0.7194, 0.6324], ["B", 0.2835, 0.6511, 0.8148], ["B", 0.9031, 0.8977, 0.561], ["O", 0.6174, 0.9404, 0.615], ["O", 0.0111, 0.9957, 0.9247], ["B", 0.2425, 0.3049, 0.5619], ["O", 0.8726, 0.8706, 0.9826], ["O", 0.0377, 0.0083, 0.4566], ["B", 0.5813, 0.002, 0.6455], ["B", 0.6618, 0.6776, 0.6168], ["O", 0.2936, 0.4088, 0.5677], ["O", 0.4852, 0.0385, 0.971], ["O", 0.0413, 0.2865, 0.8866], ["O", 0.666, 0.5971, 0.7502], ["O", 0.2149, 0.5766, 0.8347], ["O", 0.8731, 0.3666, 0.4251], ["B", 0.2998, 0.4138, 0.4595], ["O", 0.6902, 0.0392, 0.9636], ["O", 0.5821, 0.2161, 0.9702], ["O", 0.0335, 0.0708, 0.6147], ["B", 0.4341, 0.9471, 0.9523], ["O", 0.484, 0.903, 0.9207], ["O", 0.0129, 0.2733, 0.7875], ["O", 0.2039, 0.0671, 0.9103], ["B", 0.9265, 0.62, 0.8472], ["O", 0.0038, 0.615, 0.8741], ["O", 0.9474, 0.1659, 0.5625], ["O", 0.3027, 0.7591, 0.8292], ["O", 0.9627, 0.8286, 0.7626], ["O", 0.3704, 0.4411, 0.4886], ["B", 0.1178, 0.034, 0.9341], ["O", 0.9994, 0.9997, 0.8583], ["O", 0.2901, 0.5839, 0.6884], ["O", 0.1173, 0.8489, 0.804], ["B", 0.4134, 0.1624, 0.8419], ["B", 0.2854, 0.7448, 0.4995], ["O", 0.4334, 0.9668, 0.5034], ["O", 0.0065, 0.4748, 0.4606], ["B", 0.7534, 0.3799, 0.6826], ["Si", 0.3709, 0.0439, 0.6656], ["O", 0.9848, 0.2548, 0.5051], ["O", 0.2613, 0.9773, 0.6834], ["O", 0.2981, 0.0352, 0.5577], ["B", 0.2638, 0.6958, 0.6969], ["O", 0.8292, 0.4328, 0.4877], ["O", 0.7115, 0.4755, 0.7002], ["B", 0.4587, 0.9073, 0.4717], ["O", 0.1468, 0.9062, 0.6219], ["O", 0.5811, 0.7442, 0.5985], ["B", 0.5885, 0.0987, 0.967], ["B", 0.1013, 0.2304, 0.5096], ["O", 0.654, 0.4191, 0.5197], ["B", 0.7586, 0.3907, 0.7941], ["O", 0.2223, 0.247, 0.6842]]}, "structure_after_r2scan": {"lattice_angstrom": [[11.592, 0.0, 0.0], [0.0, 11.592, 0.0], [0.0, 0.0, 35.426]], "sites_fractional": [["Ge", 0.9745, 0.9725, 0.4125], ["Ge", 0.2383, 0.2448, 0.4045], ["Ge", 0.0855, 0.4911, 0.4231], ["Ge", 0.2134, 0.7305, 0.4156], ["Ge", 0.5154, 0.9888, 0.4005], ["Ge", 0.7361, 0.2777, 0.4075], ["Ge", 0.5886, 0.5601, 0.4136], ["Ge", 0.7655, 0.7768, 0.4122], ["Ge", 0.1228, 0.3782, 0.3649], ["Sn", 0.3838, 0.131, 0.3646], ["Ge", 0.1228, 0.8749, 0.3722], ["Sn", 0.3815, 0.6119, 0.3822], ["Ge", 0.6131, 0.3958, 0.3675], ["Sn", 0.8656, 0.1264, 0.3725], ["Ge", 0.6323, 0.86, 0.3622], ["Sn", 0.8805, 0.6227, 0.3725], ["Ge", 0.9968, 0.2493, 0.3276], ["Ge", 0.2445, 0.9941, 0.3282], ["Ge", 0.0051, 0.7546, 0.3284], ["Ge", 0.2549, 0.505, 0.3291], ["Ge", 0.5111, 0.263, 0.3251], ["Ge", 0.7484, 0.9972, 0.3261], ["Ge", 0.4918, 0.7393, 0.3285], ["Ge", 0.7507, 0.4964, 0.3269], ["Ge", 0.125, 0.125, 0.2877], ["Ge", 0.375, 0.375, 0.2877], ["Ge", 0.125, 0.625, 0.2877], ["Ge", 0.375, 0.875, 0.2877], ["Ge", 0.625, 0.125, 0.2877], ["Ge", 0.875, 0.375, 0.2877], ["Ge", 0.625, 0.625, 0.2877], ["Ge", 0.875, 0.875, 0.2877], ["Ge", 0.0041, 0.9959, 0.2481], ["Ge", 0.2459, 0.2541, 0.2481], ["Ge", 0.0041, 0.4959, 0.2481], ["Ge", 0.2459, 0.7541, 0.2481], ["Ge", 0.5041, 0.9959, 0.2481], ["Ge", 0.7459, 0.2541, 0.2481], ["Ge", 0.5041, 0.4959, 0.2481], ["Ge", 0.7459, 0.7541, 0.2481], ["Ge", 0.125, 0.375, 0.2059], ["Sn", 0.375, 0.125, 0.2059], ["Ge", 0.125, 0.875, 0.2059], ["Sn", 0.375, 0.625, 0.2059], ["Ge", 0.625, 0.375, 0.2059], ["Sn", 0.875, 0.125, 0.2059], ["Ge", 0.625, 0.875, 0.2059], ["Sn", 0.875, 0.625, 0.2059], ["Ge", 0.0041, 0.2541, 0.1636], ["Ge", 0.2459, 0.9959, 0.1636], ["Ge", 0.0041, 0.7541, 0.1636], ["Ge", 0.2459, 0.4959, 0.1636], ["Ge", 0.5041, 0.2541, 0.1636], ["Ge", 0.7459, 0.9959, 0.1636], ["Ge", 0.5041, 0.7541, 0.1636], ["Ge", 0.7459, 0.4959, 0.1636], ["Ge", 0.125, 0.125, 0.1241], ["Ge", 0.375, 0.375, 0.1241], ["Ge", 0.125, 0.625, 0.1241], ["Ge", 0.375, 0.875, 0.1241], ["Ge", 0.625, 0.125, 0.1241], ["Ge", 0.875, 0.375, 0.1241], ["Ge", 0.625, 0.625, 0.1241], ["Ge", 0.875, 0.875, 0.1241], ["Ge", 0.0024, 0.0019, 0.0841], ["Ge", 0.2422, 0.2512, 0.0841], ["Ge", 0.0111, 0.4945, 0.0853], ["Ge", 0.2508, 0.75, 0.0828], ["Ge", 0.5019, 0.9932, 0.0817], ["Ge", 0.7446, 0.2492, 0.0847], ["Ge", 0.4987, 0.5046, 0.0849], ["Ge", 0.7486, 0.7526, 0.0867], ["Ge", 0.1225, 0.3731, 0.0411], ["Sn", 0.3662, 0.1245, 0.0393], ["Ge", 0.1206, 0.8722, 0.0452], ["Sn", 0.3881, 0.6333, 0.035], ["Ge", 0.6155, 0.3734, 0.0479], ["Sn", 0.8743, 0.1294, 0.0386], ["Ge", 0.6322, 0.8634, 0.0424], ["Sn", 0.8836, 0.6287, 0.0461], ["Ge", 0.9564, 0.3024, 0.9996], ["Ge", 0.2279, 0.9901, 0.0011], ["Ge", 0.9781, 0.7804, 0.003], ["Ge", 0.2675, 0.4744, 0.0019], ["Ge", 0.4778, 0.2845, 0.0034], ["Ge", 0.7646, 0.9701, 0.0019], ["Ge", 0.5745, 0.7105, 0.9936], ["Ge", 0.7474, 0.4916, 0.0127], ["O", 0.7704, 0.2831, 0.5415], ["O", 0.4417, 0.4764, 0.7392], ["O", 0.3111, 0.913, 0.9663], ["B", 0.0628, 0.3003, 0.9274], ["O", 0.3032, 0.6231, 0.5034], ["B", 0.678, 0.9044, 0.804], ["O", 0.4518, 0.2794, 0.7565], ["B", 0.3314, 0.6771, 0.7551], ["O", 0.2798, 0.1626, 0.867], ["O", 0.8267, 0.1304, 0.6774], ["O", 0.8363, 0.9579, 0.5293], ["B", 0.8707, 0.2224, 0.5454], ["O", 0.1188, 0.2502, 0.5493], ["B", 0.8849, 0.4104, 0.4591], ["O", 0.5011, 0.8085, 0.4702], ["O", 0.5021, 0.5674, 0.5058], ["O", 0.3514, 0.3356, 0.7018], ["B", 0.5809, 0.4858, 0.493], ["O", 0.6014, 0.7684, 0.9479], ["O", 0.9766, 0.9012, 0.5721], ["B", 0.4169, 0.3646, 0.7323], ["B", 0.1018, 0.2701, 0.7197], ["B", 0.1567, 0.3629, 0.8924], ["B", 0.7432, 0.3675, 0.5158], ["O", 0.8612, 0.8696, 0.6444], ["O", 0.7794, 0.8538, 0.5837], ["O", 0.6121, 0.0177, 0.4386], ["O", 0.988, 0.2628, 0.7106], ["B", 0.9683, 0.1525, 0.6073], ["B", 0.5183, 0.8835, 0.5902], ["O", 0.98, 0.2371, 0.6343], ["O", 0.6641, 0.8807, 0.5032], ["O", 0.2317, 0.7756, 0.4638], ["Si", 0.1211, 0.8694, 0.6685], ["B", 0.1097, 0.6322, 0.9516], ["O", 0.4195, 0.2601, 0.8298], ["B", 0.9127, 0.9881, 0.8951], ["B", 0.3085, 0.4369, 0.6012], ["B", 0.898, 0.2863, 0.8128], ["O", 0.6189, 0.3537, 0.8033], ["B", 0.9662, 0.9094, 0.7924], ["O", 0.1035, 0.0383, 0.9761], ["B", 0.5179, 0.0387, 0.8128], ["O", 0.0025, 0.9046, 0.6903], ["O", 0.2779, 0.809, 0.5281], ["B", 0.2915, 0.5251, 0.6614], ["O", 0.4173, 0.0536, 0.833], ["B", 0.7799, 0.8229, 0.6211], ["Si", 0.1444, 0.857, 0.8459], ["O", 0.9376, 0.0244, 0.7961], ["O", 0.7513, 0.8987, 0.8347], ["O", 0.3567, 0.1465, 0.6767], ["O", 0.2222, 0.4155, 0.8669], ["O", 0.8478, 0.4042, 0.9863], ["O", 0.5649, 0.9326, 0.8106], ["O", 0.3072, 0.297, 0.4453], ["O", 0.3997, 0.5723, 0.6566], ["O", 0.0948, 0.7838, 0.8816], ["O", 0.1343, 0.1432, 0.4207], ["B", 0.4643, 0.5477, 0.625], ["O", 0.263, 0.1922, 0.5929], ["B", 0.0619, 0.6722, 0.8861], ["O", 0.1724, 0.5688, 0.9763], ["B", 0.1945, 0.4829, 0.8366], ["O", 0.3377, 0.6454, 0.7919], ["O", 0.6674, 0.2161, 0.4476], ["O", 0.8138, 0.9245, 0.8979], ["O", 0.7131, 0.8898, 0.7677], ["O", 0.3792, 0.383, 0.9809], ["O", 0.0818, 0.6423, 0.4143], ["O", 0.4591, 0.9535, 0.6699], ["O", 0.3161, 0.0113, 0.6168], ["B", 0.7296, 0.891, 0.873], ["B", 0.2091, 0.0753, 0.8795], ["Si", 0.3482, 0.9283, 0.5334], ["B", 0.281, 0.0773, 0.5874], ["O", 0.8224, 0.3541, 0.6719], ["O", 0.7308, 0.0716, 0.489], ["O", 0.6886, 0.7435, 0.4542], ["O", 0.8055, 0.6507, 0.8213], ["O", 0.6573, 0.584, 0.9847], ["B", 0.095, 0.1145, 0.4562], ["B", 0.7428, 0.9669, 0.5067], ["B", 0.6658, 0.4837, 0.726], ["O", 0.5718, 0.1314, 0.7961], ["O", 0.4637, 0.9171, 0.5583], ["O", 0.4177, 0.4808, 0.5968], ["B", 0.4959, 0.5808, 0.735], ["O", 0.1731, 0.3491, 0.9315], ["O", 0.4003, 0.9232, 0.4263], ["O", 0.8244, 0.376, 0.8074], ["O", 0.1391, 0.3222, 0.752], ["O", 0.8059, 0.8698, 0.7091], ["B", 0.8891, 0.8805, 0.6821], ["B", 0.8121, 0.8695, 0.7477], ["O", 0.2284, 0.7047, 0.7386], ["O", 0.991, 0.2559, 0.9529], ["O", 0.7315, 0.4288, 0.7523], ["O", 0.6002, 0.4715, 0.4553], ["O", 0.8579, 0.1851, 0.8272], ["B", 0.6681, 0.1027, 0.4581], ["O", 0.1271, 0.1765, 0.4872], ["O", 0.1532, 0.4442, 0.8034], ["B", 0.6182, 0.8132, 0.4758], ["B", 0.5666, 0.8401, 0.9196], ["B", 0.0337, 0.9412, 0.6027], ["B", 0.0977, 0.3535, 0.7865], ["Si", 0.9097, 0.2448, 0.6733], ["O", 0.104, 0.6032, 0.9141], ["O", 0.0448, 0.7265, 0.9618], ["Si", 0.5174, 0.2613, 0.7963], ["O", 0.4311, 0.6782, 0.7348], ["O", 0.1497, 0.7365, 0.6777], ["O", 0.1859, 0.9831, 0.8575], ["B", 0.3882, 0.5443, 0.5005], ["O", 0.6279, 0.8511, 0.8868], ["O", 0.6513, 0.2384, 0.6739], ["O", 0.5737, 0.5896, 0.6229], ["O", 0.8637, 0.88, 0.4297], ["B", 0.9143, 0.0818, 0.8287], ["O", 0.2234, 0.4863, 0.4447], ["B", 0.7084, 0.134, 0.673], ["B", 0.2968, 0.2347, 0.6921], ["O", 0.6485, 0.0353, 0.6691], ["O", 0.2484, 0.4517, 0.6343], ["O", 0.7024, 0.7433, 0.6334], ["B", 0.2671, 0.679, 0.8202], ["B", 0.8635, 0.9042, 0.5621], ["O", 0.5687, 0.9644, 0.6133], ["O", 0.9784, 0.9976, 0.9269], ["B", 0.2135, 0.2741, 0.5703], ["O", 0.8629, 0.8655, 0.9843], ["O", 0.0224, 0.0225, 0.4577], ["B", 0.5582, 0.9847, 0.6511], ["B", 0.6019, 0.7023, 0.6181], ["O", 0.2561, 0.3828, 0.5717], ["O", 0.4733, 0.0361, 0.9709], ["O", 0.0474, 0.3116, 0.8884], ["O", 0.6126, 0.5864, 0.7334], ["O", 0.2118, 0.599, 0.8419], ["O", 0.849, 0.3699, 0.4247], ["B", 0.2942, 0.4044, 0.4603], ["O", 0.6788, 0.0309, 0.9643], ["O", 0.5768, 0.2106, 0.9717], ["O", 0.0316, 0.0552, 0.6135], ["B", 0.4161, 0.9475, 0.953], ["O", 0.4628, 0.897, 0.922], ["O", 0.012, 0.2944, 0.8037], ["O", 0.1652, 0.0873, 0.915], ["B", 0.8902, 0.6395, 0.8413], ["O", 0.9776, 0.6211, 0.8636], ["O", 0.8918, 0.1659, 0.5786], ["O", 0.2554, 0.7928, 0.8282], ["O", 0.9152, 0.847, 0.7649], ["O", 0.3629, 0.4323, 0.4899], ["B", 0.0822, 0.0402, 0.9379], ["O", 0.9478, 0.0397, 0.8628], ["O", 0.2282, 0.5569, 0.6919], ["O", 0.0466, 0.8568, 0.814], ["B", 0.372, 0.1589, 0.8428], ["B", 0.2715, 0.7345, 0.498], ["O", 0.3841, 0.9688, 0.491], ["O", 0.992, 0.4617, 0.4609], ["B", 0.7076, 0.3418, 0.6786], ["Si", 0.3361, 0.0159, 0.6621], ["O", 0.9479, 0.2155, 0.5161], ["O", 0.2282, 0.9508, 0.6817], ["O", 0.269, 0.0283, 0.5524], ["B", 0.2033, 0.6674, 0.7028], ["O", 0.8228, 0.4083, 0.491], ["O", 0.6479, 0.4349, 0.6917], ["B", 0.4275, 0.9003, 0.4634], ["O", 0.1033, 0.8701, 0.6231], ["O", 0.5254, 0.7686, 0.5981], ["B", 0.5787, 0.093, 0.9682], ["B", 0.0653, 0.211, 0.5179], ["O", 0.6382, 0.4199, 0.5188], ["B", 0.7231, 0.3874, 0.7882], ["O", 0.1803, 0.2223, 0.6958]]}, "definitions": "The barrier for holes is the channel's valence edge less the insulator's, and that for electrons is the insulator's conduction edge less the channel's. By our own rule, the glass's valence edge passes over one filled level for every 20 anions, which in oxides usually puts it 0.2 to 0.7 eV under the highest, and with nitrogen can put it further. Its conduction edge passes over up to as many empty levels that are spread over fewer than ten atoms.", "notes_on_the_results": {"caveats": ["The channel has next to no gap in this calculation, and any that the real one has would lower the barrier for electrons."]}, "run_times": ["r²SCAN and HSE06 on the channel's crystal in our DFT code (8 atoms): 55 s on 16 vCPUs (Intel Xeon).", "melt, quench and vibrations of the glass with PET-MAD, 6 runs (130 atoms): 2,673 to 3,858 s each on 4 vCPUs (AMD EPYC).", "r²SCAN relaxation of the glass in our DFT code, 6 runs (130 atoms): 301 to 851 s each on 16 vCPUs (AMD EPYC).", "levels of the glass in our DFT code, once with HSE06 and twice with dielectric-dependent PBE0, 6 runs (130 atoms): 257 to 444 s each on 16 vCPUs (AMD EPYC).", "melt and quench of the insulator on the channel with PET-MAD, 10 runs (267 atoms): 595 to 1,509 s each on 16 vCPUs (AMD EPYC, Intel Xeon).", "r²SCAN relaxation of the stack in our DFT code, 10 runs (267 atoms): 287 to 730 s each on 16 vCPUs (AMD EPYC, Intel Xeon)."]}